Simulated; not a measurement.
{"material": "CuZn(110) on Ti₂N(111) (anti-rutile structure)", "family": "metal films on conducting carbides and nitrides", "design": {"metal": "CuZn(110)", "substrate": "Ti2N(111)"}, "interface": "CuZn(110) on Ti₂N(111) (anti-rutile structure)", "metal_structure": "caesium chloride", "model": "A clean film on a clean face, at 0 K. It is strained to a common cell with at least six of its atoms to a layer, and never to a smaller one or a multiple of that, even where the two lattices match, so it usually meets the face at many different sites. The work of adhesion is the work to part them, or twice the metal's surface energy if that is less. The contact angle follows from it by the Young–Dupré equation.", "method": "r²SCAN+rVV10 with PAW at 450 eV, in the DFT code. The learned potential PET-MAD searched for the face's reconstruction and the film's placing, and DFT relaxed the lowest that it found, with the ceramic's lower half held and the film's outer layers rigid. There is no dipole correction. Each material's crystal and surface energy, and an insulator's band edges, were calculated once beforehand, and aren't among this design's timed runs.", "check_against_measurements": {"summary": "The work of adhesion was compared with published wetting, mostly read at second hand (Samsonov 1980, Xiao 1996, Nicholas 1998, Frage 2002, and others). Nearly all is of liquid drops, whose works were divided by 0.78, the median ratio of the liquids' measured tensions to the calculated surface energies. Only six pairs on these crystals were scored, too few for a verdict. Changes between Ag, Cu, Co and Ni on TiN were 0.89 J/m² off, against 1.68 for predicting none. The one change of substrate was 2.7 J/m² off, against a single doubtful angle for Co on ZrN, so the least change is supported only for a change of metal. On TiN and TiC, Ag, Cu, Co and Sn came out 0.5 to 1.2 J/m² too high. Pairs that reacted in the laboratory or were disputed were left out, though some are allowed here, such as Co on TiC. The angle was not scored, and the height is unchecked. Those six are all on the rock salt structure. Two that were found later, Cu on Mo₂C and Ag on Ti₂SnC, were missed by 0.1 and 0.2 J/m². The second was calculated to wet fully, so its value is just twice silver's surface energy. The other structures are unchecked, as are films of Sb, Bi and compounds.", "properties": {"work of adhesion": {"bar": "missed, with an error in a change of 1.30 J/m² where at most 0.45 was allowed, on 4 independent changes where 8 were needed", "least_change_taken_as_resolved": "1.5 J/m²"}}}, "warnings": ["The film is perfectly ordered, and none of its elements is let gather at a face. Its contact angle is only formal."], "work_of_adhesion_J_per_m2": 2.46, "work_to_part_J_per_m2": 2.46, "work_to_part_before_sides_relax_J_per_m2": 2.87, "work_to_part_by_PET_MAD_J_per_m2": 2.17, "given_back_as_sides_relax_J_per_m2": {"film": 0.16, "ceramic": 0.25}, "contact_angle_degrees": 58, "metal_surface_energy_J_per_m2": 1.61, "ceramic_surface_energy_mean_of_both_faces_J_per_m2": 2.54, "first_layer_above_highest_ceramic_atom_angstrom": 2.23, "first_layer_to_nearest_ceramic_atom": {"Cu–Ti": {"least_angstrom": 2.61, "mean_angstrom": 2.71, "film_atoms": 8, "film_atoms_near_the_least": 8, "near_means_within_angstrom": 0.35}, "Cu–N": {"least_angstrom": 2.53, "mean_angstrom": 3.04, "film_atoms": 8, "film_atoms_near_the_least": 2, "near_means_within_angstrom": 0.35}, "Zn–Ti": {"least_angstrom": 2.61, "mean_angstrom": 2.77, "film_atoms": 8, "film_atoms_near_the_least": 8, "near_means_within_angstrom": 0.35}, "Zn–N": {"least_angstrom": 2.69, "mean_angstrom": 3.03, "film_atoms": 8, "film_atoms_near_the_least": 5, "near_means_within_angstrom": 0.35}}, "in_the_top_angstrom_of_a_cell_of_the_bare_face": "2 N and 4 Ti", "area_angstrom2": 96.3, "film_principal_strains": [0.0377, -0.0289], "angle_as_laid_between_film_shortest_in_plane_bond_and_face_shortest_repeat_degrees": 16.4, "k_mesh": [5, 2, 1], "crystals": ["Ti₂N is indexed in P42/mnm, with a = 4.925 Å, c = 3.019 Å, as DFT relaxed it. It started from the Crystallography Open Database's entry 1100031, which PET-MAD relaxed first.", "CuZn is indexed in Pm-3m, with a = 2.906 Å, as DFT relaxed it. It started from the Crystallography Open Database's entry 9008814, which PET-MAD relaxed first."], "structure_relaxed_by_PET_MAD": {"cell_angstrom": [[5.776, 0.0, 0.0], [-1.044, 16.671, 0.0], [0.0, 0.0, 26.704]], "elements": ["Ti", "Ti", "Ti", "Ti", "Ti", "Ti", "Ti", "Ti", "Ti", "N", "N", "N", "Ti", "Ti", "Ti", "N", "N", "N", "Ti", "Ti", "Ti", "N", "N", "N", "Ti", "Ti", "Ti", "Ti", "Ti", "Ti", "Ti", "Ti", "Ti", "N", "N", "N", "Ti", "Ti", "Ti", "Ti", "Ti", "Ti", "Ti", "Ti", "Ti", "N", "N", "N", "Ti", "Ti", "Ti", "N", "N", "N", "Ti", "Ti", "Ti", "Ti", "Ti", "Ti", "Ti", "Ti", "Ti", "N", "N", "N", "Ti", "Ti", "Ti", "N", "N", "N", "Zn", "Zn", "Zn", "Zn", "Zn", "Zn", "Zn", "Zn", "Cu", "Cu", "Cu", "Cu", "Cu", "Cu", "Cu", "Cu", "Zn", "Zn", "Zn", "Zn", "Zn", "Zn", "Zn", "Zn", "Cu", "Cu", "Cu", "Cu", "Cu", "Cu", "Cu", "Cu", "Zn", "Zn", "Zn", "Zn", "Zn", "Zn", "Zn", "Zn", "Cu", "Cu", "Cu", "Cu", "Cu", "Cu", "Cu", "Cu", "Zn", "Zn", "Zn", "Zn", "Zn", "Zn", "Zn", "Zn", "Cu", "Cu", "Cu", "Cu", "Cu", "Cu", "Cu", "Cu"], "positions_angstrom": [[2.951, 2.21, 5.558], [4.528, 7.767, 5.558], [0.329, 13.324, 5.558], [0.097, 2.614, 5.78], [1.674, 8.171, 5.78], [3.251, 13.728, 5.78], [4.093, 4.924, 5.756], [-0.106, 10.481, 5.756], [1.471, 16.038, 5.756], [1.325, 1.003, 5.5], [2.902, 6.56, 5.5], [4.48, 12.117, 5.5], [1.266, 5.348, 5.914], [2.843, 10.905, 5.914], [4.42, 16.462, 5.914], [4.2, 3.179, 6.795], [0.001, 8.736, 6.795], [1.578, 14.293, 6.795], [1.386, 1.049, 7.736], [2.963, 6.606, 7.736], [4.54, 12.163, 7.736], [1.295, 5.35, 7.95], [2.872, 10.907, 7.95], [4.45, 16.464, 7.95], [4.272, 1.461, 7.94], [0.072, 7.018, 7.94], [1.65, 12.575, 7.94], [2.548, 3.717, 7.915], [4.126, 9.274, 7.915], [-0.073, 14.831, 7.915], [5.421, 4.132, 8.15], [1.222, 9.689, 8.15], [2.799, 15.246, 8.15], [2.622, 1.981, 9.091], [4.199, 7.538, 9.091], [0.0, 13.095, 9.091], [1.454, 5.341, 10.022], [3.022, 10.906, 10.03], [4.602, 16.461, 10.027], [2.754, 0.355, 10.378], [4.346, 5.916, 10.373], [0.143, 11.476, 10.383], [0.908, 2.49, 10.166], [2.478, 8.052, 10.161], [4.062, 13.604, 10.158], [5.533, 4.191, 10.256], [1.323, 9.755, 10.253], [2.902, 15.308, 10.246], [3.781, 3.092, 10.385], [-0.422, 8.649, 10.383], [1.163, 14.195, 10.382], [0.874, 0.899, 11.403], [2.484, 6.451, 11.391], [4.065, 12.009, 11.382], [-0.124, 4.118, 12.348], [1.402, 9.689, 12.34], [3.001, 15.25, 12.309], [2.961, 4.847, 12.595], [4.5, 10.412, 12.62], [0.284, 15.948, 12.628], [4.87, 1.337, 12.42], [0.704, 6.897, 12.382], [2.307, 12.439, 12.448], [3.883, 3.083, 12.449], [-0.335, 8.639, 12.423], [1.287, 14.196, 12.438], [2.15, 2.024, 12.686], [3.734, 7.57, 12.692], [-0.42, 13.136, 12.656], [4.772, 5.858, 12.518], [0.549, 11.418, 12.555], [3.138, 0.296, 12.502], [1.082, 12.221, 15.066], [1.412, 8.091, 14.854], [1.518, 3.965, 14.74], [0.832, 16.44, 15.19], [3.903, 12.269, 14.854], [4.253, 8.09, 15.233], [4.471, 3.873, 15.038], [3.773, 16.432, 14.854], [2.384, 14.33, 14.942], [2.795, 10.099, 14.656], [2.854, 6.035, 14.997], [3.194, 1.809, 15.218], [-0.581, 14.4, 14.987], [-0.223, 10.152, 15.186], [-0.021, 6.008, 14.951], [0.37, 1.82, 14.767], [0.935, 14.33, 17.058], [1.31, 10.156, 17.038], [1.442, 5.962, 17.061], [1.66, 1.786, 17.094], [3.821, 14.303, 17.069], [4.019, 10.136, 17.07], [4.35, 5.984, 17.076], [4.706, 1.816, 17.077], [2.548, 12.256, 17.087], [2.723, 8.014, 17.145], [2.968, 3.889, 17.024], [2.356, 16.386, 17.094], [-0.422, 12.215, 17.055], [-0.008, 8.065, 17.117], [0.192, 3.904, 17.043], [-0.68, 16.349, 17.137], [1.077, 12.363, 19.148], [1.338, 8.195, 19.148], [1.6, 4.027, 19.148], [0.816, 16.53, 19.148], [3.966, 12.363, 19.148], [4.227, 8.195, 19.148], [4.488, 4.027, 19.148], [3.705, 16.53, 19.148], [2.391, 14.446, 19.148], [2.652, 10.279, 19.148], [2.913, 6.111, 19.148], [3.174, 1.944, 19.148], [-0.497, 14.446, 19.148], [-0.236, 10.279, 19.148], [0.025, 6.111, 19.148], [0.286, 1.944, 19.148], [0.947, 14.446, 21.203], [1.208, 10.279, 21.203], [1.469, 6.111, 21.203], [1.73, 1.944, 21.203], [3.835, 14.446, 21.203], [4.096, 10.279, 21.203], [4.357, 6.111, 21.203], [4.618, 1.944, 21.203], [2.522, 12.363, 21.204], [2.783, 8.195, 21.204], [3.044, 4.027, 21.204], [2.261, 16.53, 21.204], [-0.367, 12.363, 21.204], [-0.106, 8.195, 21.204], [0.156, 4.027, 21.204], [-0.628, 16.53, 21.204]]}, "structure_relaxed_by_DFT": {"cell_angstrom": [[5.776, 0.0, 0.0], [-1.044, 16.671, 0.0], [0.0, 0.0, 26.704]], "elements": ["Ti", "Ti", "Ti", "Ti", "Ti", "Ti", "Ti", "Ti", "Ti", "N", "N", "N", "Ti", "Ti", "Ti", "N", "N", "N", "Ti", "Ti", "Ti", "N", "N", "N", "Ti", "Ti", "Ti", "Ti", "Ti", "Ti", "Ti", "Ti", "Ti", "N", "N", "N", "Ti", "Ti", "Ti", "Ti", "Ti", "Ti", "Ti", "Ti", "Ti", "N", "N", "N", "Ti", "Ti", "Ti", "N", "N", "N", "Ti", "Ti", "Ti", "Ti", "Ti", "Ti", "Ti", "Ti", "Ti", "N", "N", "N", "Ti", "Ti", "Ti", "N", "N", "N", "Zn", "Zn", "Zn", "Zn", "Zn", "Zn", "Zn", "Zn", "Cu", "Cu", "Cu", "Cu", "Cu", "Cu", "Cu", "Cu", "Zn", "Zn", "Zn", "Zn", "Zn", "Zn", "Zn", "Zn", "Cu", "Cu", "Cu", "Cu", "Cu", "Cu", "Cu", "Cu", "Zn", "Zn", "Zn", "Zn", "Zn", "Zn", "Zn", "Zn", "Cu", "Cu", "Cu", "Cu", "Cu", "Cu", "Cu", "Cu", "Zn", "Zn", "Zn", "Zn", "Zn", "Zn", "Zn", "Zn", "Cu", "Cu", "Cu", "Cu", "Cu", "Cu", "Cu", "Cu"], "positions_angstrom": [[2.951, 2.21, 5.558], [4.528, 7.767, 5.558], [0.329, 13.324, 5.558], [0.097, 2.614, 5.78], [1.674, 8.171, 5.78], [3.251, 13.728, 5.78], [4.093, 4.924, 5.756], [-0.106, 10.481, 5.756], [1.471, 16.038, 5.756], [1.325, 1.003, 5.5], [2.902, 6.56, 5.5], [4.48, 12.117, 5.5], [1.266, 5.348, 5.914], [2.843, 10.905, 5.914], [4.42, 16.462, 5.914], [4.2, 3.179, 6.795], [0.001, 8.736, 6.795], [1.578, 14.293, 6.795], [1.386, 1.049, 7.736], [2.963, 6.606, 7.736], [4.54, 12.163, 7.736], [1.295, 5.35, 7.95], [2.872, 10.907, 7.95], [4.45, 16.464, 7.95], [4.272, 1.461, 7.94], [0.072, 7.018, 7.94], [1.65, 12.575, 7.94], [2.548, 3.717, 7.915], [4.126, 9.274, 7.915], [-0.073, 14.831, 7.915], [5.421, 4.132, 8.15], [1.222, 9.689, 8.15], [2.799, 15.246, 8.15], [2.622, 1.981, 9.091], [4.199, 7.538, 9.091], [0.0, 13.095, 9.091], [1.437, 5.361, 10.021], [3.005, 10.924, 10.028], [4.584, 16.483, 10.02], [2.724, 0.322, 10.337], [4.32, 5.878, 10.336], [0.114, 11.433, 10.338], [0.928, 2.488, 10.166], [2.504, 8.051, 10.164], [4.091, 13.608, 10.172], [5.53, 4.183, 10.247], [1.323, 9.743, 10.24], [2.899, 15.299, 10.233], [3.812, 3.047, 10.362], [-0.391, 8.606, 10.354], [1.196, 14.149, 10.357], [0.897, 0.886, 11.405], [2.508, 6.437, 11.393], [4.084, 11.996, 11.388], [-0.124, 4.093, 12.324], [1.407, 9.653, 12.317], [2.997, 15.234, 12.283], [2.966, 4.803, 12.575], [4.494, 10.36, 12.598], [0.284, 15.892, 12.612], [4.905, 1.298, 12.436], [0.736, 6.862, 12.406], [2.336, 12.39, 12.482], [3.911, 3.042, 12.453], [-0.314, 8.592, 12.415], [1.315, 14.146, 12.425], [2.169, 1.982, 12.695], [3.754, 7.524, 12.698], [-0.4, 13.081, 12.67], [4.778, 5.828, 12.531], [0.548, 11.377, 12.539], [3.136, 0.264, 12.494], [1.097, 12.186, 15.041], [1.401, 8.082, 14.844], [1.515, 3.945, 14.709], [0.846, 16.411, 15.139], [3.92, 12.229, 14.847], [4.268, 8.071, 15.198], [4.466, 3.834, 14.997], [3.775, 16.41, 14.812], [2.378, 14.288, 14.878], [2.803, 10.07, 14.616], [2.843, 6.034, 14.936], [3.168, 1.801, 15.184], [-0.578, 14.386, 14.921], [-0.248, 10.149, 15.146], [-0.048, 5.978, 14.875], [0.378, 1.792, 14.789], [0.939, 14.338, 16.999], [1.325, 10.177, 16.957], [1.446, 5.982, 16.998], [1.666, 1.8, 17.054], [3.836, 14.31, 17.009], [4.014, 10.139, 17.02], [4.352, 5.993, 17.014], [4.706, 1.856, 17.017], [2.558, 12.277, 17.045], [2.728, 8.027, 17.092], [2.968, 3.899, 16.968], [2.365, 16.41, 17.031], [-0.405, 12.21, 17.014], [-0.002, 8.094, 17.071], [0.209, 3.928, 16.976], [-0.68, 16.379, 17.077], [1.085, 12.368, 19.084], [1.346, 8.201, 19.084], [1.607, 4.033, 19.084], [0.824, 16.536, 19.084], [3.973, 12.368, 19.084], [4.234, 8.201, 19.084], [4.495, 4.033, 19.084], [3.712, 16.536, 19.084], [2.399, 14.452, 19.084], [2.66, 10.285, 19.084], [2.921, 6.117, 19.084], [3.182, 1.949, 19.084], [-0.49, 14.452, 19.084], [-0.229, 10.285, 19.084], [0.032, 6.117, 19.084], [0.294, 1.949, 19.084], [0.954, 14.452, 21.139], [1.216, 10.285, 21.139], [1.476, 6.117, 21.139], [1.738, 1.949, 21.139], [3.843, 14.452, 21.139], [4.104, 10.285, 21.139], [4.365, 6.117, 21.139], [4.626, 1.949, 21.139], [2.529, 12.368, 21.139], [2.79, 8.201, 21.139], [3.051, 4.033, 21.139], [2.268, 16.536, 21.139], [-0.359, 12.368, 21.139], [-0.098, 8.201, 21.139], [0.163, 4.033, 21.139], [-0.62, 16.536, 21.139]]}, "run_times": ["search of a film's placings with PET-MAD (136 atoms): 103 s on 16 vCPUs (AMD EPYC).", "r²SCAN+rVV10 relaxation of a slab, 5 runs (64 to 136 atoms): 59 to 327 s each on 16 vCPUs (AMD EPYC)."]}